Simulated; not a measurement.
{"formula": "WRu3", "space_group": "P-6m2", "property": "core-level shift in X-ray photoemission", "of": {"line": "W 4f", "reference": "tungsten, in space group 229"}, "method": {"name": "r²SCAN without spin–orbit coupling, with a core electron lifted to the Fermi level on one atom in a supercell of 36 atoms, and the valence electrons relaxed (ΔSCF). Our own script subtracts the reference crystal's result", "program": "VASP 6.6.1", "known_error": "In our tests on 43 lines of metals it missed the measured shifts by 0.3 eV on average, and Pd's and Pt's in intermetallics were about 0.6 too high."}, "notes": ["A positive shift is a higher binding energy than the reference's. The initial-state part is from the level's depth in the ground state, and the screening part is positive where the hole is screened less well than in the reference. Satellites, vibrations and surfaces are left out.", "The level's depth is from the crystal's own cell, and the screening part from two runs of the supercell with the same settings, with the hole and without. There the hole's atom is a species of its own, and the others may have softer PAW files.", "The reference was calculated at its measured structure."], "caution": "The crystal's structure or ground state is in some doubt; see the notes after the results.", "values": {"binding_energy_from_the_fermi_level_eV": 30.7, "binding_energy_shift_eV": -0.7, "initial_state_part_eV": -0.56, "screening_part_eV": -0.14, "counted_from": "the Fermi level", "reference_counted_from": "the Fermi level"}, "structure": {"cell": {"a": 2.737, "c": 8.707}, "sites": [["W", "1a", 0, 0, 0], ["Ru", "1b", 0, 0, 0.5], ["Ru", "2h", "1/3", "2/3", 0.2563]], "relaxed_in": "r²SCAN", "starting_structure": "an ordered model of a disordered alloy, made by putting other elements into a structure from the Materials Project or the Crystallography Open Database and relaxing it with the learned potential PET-OMat"}, "ground_state": {"method": "r²SCAN", "program": "our DFT code", "energy_above_hull_meV_per_atom": 131, "magnetic_order": "none"}, "notes_on_the_results": {"notes": ["The remaining notes are on the crystal's structure and ground state.", "The crystal lies 131 meV per atom above another structure of this formula, one from the Materials Project in space group P6_3/mmc."]}, "run_times": {"this_property": ["VASP, r²SCAN ground state with its core levels, 2 runs: 26 s (1 atom, 24×24×24 k-mesh) and 86 s (4 atoms, 4,608 k-points) on 16 vCPUs (AMD EPYC).", "VASP, r²SCAN ΔSCF core-level binding energy from a ground state and a core-hole run, 2 runs (4×4×4 k-mesh): 5.2 min (27 atoms) and 7.4 min (36 atoms) on 16 vCPUs (Intel Xeon).", "Together these used 3.9 vCPU-hours.", "Its runs, timed or not, include those on its reference."]}}